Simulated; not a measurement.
{"formula": "HfZrGeC", "space_group": "P-6m2", "property": "band gap", "method": {"name": "HSE06, without phonons or spin–orbit coupling", "program": "dft", "known_error": "In our tests HSE06 closed several narrow gaps, of up to 0.3 eV, and an optical one of 0.75 eV. A zero can also be false where the real crystal has a lower symmetry."}, "structure": {"cell": {"a": 3.318, "c": 13.588}, "sites": [["Hf", "2g", 0, 0, 0.3449], ["Zr", "2h", "1/3", "2/3", 0.159], ["Ge", "1a", 0, 0, 0], ["Ge", "1d", "1/3", "2/3", 0.5], ["C", "2i", "2/3", "1/3", 0.2554]], "relaxed_in": "r²SCAN", "starting_structure": "a calculated one from the Open Quantum Materials Database"}, "values": {"band_gap_eV": 0.0}, "ground_state": {"method": "r²SCAN", "program": "dft", "energy_above_hull_meV_per_atom": 84, "band_gap_eV": 0.0, "band_gap_with_spin_orbit_eV": 0.0, "magnetic_order": "none"}, "run_times": {"this_property": ["HSE06 single point with band energies (8 atoms, 128 k-points, bands at 6 k-points): 33 s on 16 vCPUs (AMD EPYC)."]}}